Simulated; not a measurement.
{"formula": "La6TeSe3S2", "space_group": "C2/m", "property": "electric field gradients and quadrupole couplings", "method": {"name": "r²SCAN+rVV10", "program": "dft", "known_error": "In our tests on 74 crystals, 83 quadrupole couplings of various elements lay typically 10% from the measured ones, and within 25% four times in five, though small ones can be far off."}, "notes": ["The gradients are for atoms at rest. Vzz is the tensor's principal value of largest size. A coupling is the size of eQVzz/h, for the isotope's tabulated quadrupole moment Q (Stone, IAEA, INDC(NDS)-0833, 2021). A site's number counts its element's sites in the structure's order.", "Spin–orbit coupling is left out, which can move the gradients at and beside Te. In our tests it moved some heavy elements' by next to nothing, and Bi's in Bi₂Se₃ by over half."], "caution": "Some of these results are doubtful; see the notes after them.", "values": {"sites": {"La1": {"Vzz_1e21_V_per_m2": -0.96, "asymmetry": 0.67, "Vzz_axis": "along a (towards a neighbouring Se)", "isotope": "139La", "quadrupole_coupling_size_MHz": 4.76, "highest_NQR_line_MHz": 0.972}, "La2": {"Vzz_1e21_V_per_m2": -1.99, "asymmetry": 0.48, "Vzz_axis": "along its bonds to Se and Te", "isotope": "139La", "quadrupole_coupling_size_MHz": 9.9, "highest_NQR_line_MHz": 2.07}, "La3": {"Vzz_1e21_V_per_m2": 2.9, "asymmetry": 0.24, "Vzz_axis": "along its bonds to S and Se", "isotope": "139La", "quadrupole_coupling_size_MHz": 14.4, "highest_NQR_line_MHz": 3.07}, "Te": {"Vzz_1e21_V_per_m2": 1.82, "asymmetry": 0.27}, "Se1": {"Vzz_1e21_V_per_m2": 3.44, "asymmetry": 0.0}, "Se2": {"Vzz_1e21_V_per_m2": -1.74, "asymmetry": 0.41}, "S": {"Vzz_1e21_V_per_m2": -0.42, "asymmetry": 0.39, "isotope": "33S", "quadrupole_coupling_size_MHz": 0.699, "highest_NQR_line_MHz": 0.359}}}, "structure": {"cell": {"a": 18.721, "b": 4.283, "c": 8.633, "beta": 103.1}, "sites": [["La", "4i", 0.17, 0, 0.5748], ["La", "4i", 0.1732, 0, 0.1009], ["La", "4i", 0.4926, 0, 0.7317], ["Te", "2a", 0, 0, 0], ["Se", "2c", 0, 0, 0.5], ["Se", "4i", 0.3379, 0, 0.1673], ["S", "4i", 0.3308, 0, 0.6635]], "relaxed_in": "r²SCAN+rVV10", "starting_structure": "a calculated one from the Alexandria database"}, "ground_state": {"method": "r²SCAN+rVV10", "program": "dft", "energy_above_hull_meV_per_atom": 32, "magnetic_order": "none"}, "notes_on_the_results": {"notes": ["At Te, Se1, Se2 and S, a coarser mesh of k-points may change the gradient by up to a quarter, or by 0.04 × 10²¹ V/m² where it is small."]}, "run_times": {"this_property": ["r²SCAN+rVV10 single point with electric field gradients, 2 runs (12 atoms): 33 s (288 k-points) and 37 s (648 k-points) on 16 vCPUs (AMD EPYC)."]}}